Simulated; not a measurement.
{"formula": "C16H18Au2Cl2S2", "space_group": "P2_1/c", "property": "Mössbauer parameters", "of": {"nucleus": "197Au"}, "method": {"name": "r²SCAN+rVV10", "program": "dft", "known_error": "Those of linear gold(I) were 11 to 38% too small, and those of square-planar gold(III) up to 1.9 mm/s off, most of all where the measured one is near zero."}, "notes": ["Spin–orbit coupling is left out, which can move the gradients at and beside Au. In our tests it moved some heavy elements' by next to nothing, and Bi's in Bi₂Se₃ by over half.", "The line was fitted to shifts from −1.47 to +2.45 mm/s, so one outside that range may be further off.", "The remaining notes are on the crystal's structure and ground state.", "In a crystal of molecules, the gap in r²SCAN+rVV10 was typically 35 to 45% narrower than by G₀W₀ in our tests."], "caution": "The crystal's structure or ground state is in some doubt; see the notes after the results.", "structure": {"cell": {"a": 12.07, "b": 8.974, "c": 8.881, "beta": 110.92}, "sites": [["Au", "4e", 0.1858, 0.0241, 0.1274], ["C", "4e", 0.0382, 0.5511, 0.0672], ["C", "4e", 0.0654, 0.0248, 0.7289], ["C", "4e", 0.2865, 0.6213, 0.3746], ["C", "4e", 0.3484, 0.7507, 0.9455], ["C", "4e", 0.3356, 0.5171, 0.3006], ["C", "4e", 0.4618, 0.7281, 0.9444], ["C", "4e", 0.4481, 0.5435, 0.2969], ["C", "4e", 0.5113, 0.6699, 0.3688], ["H", "4e", 0.0161, 0.5498, 0.7487], ["H", "4e", 0.0088, 0.1559, 0.435], ["H", "4e", 0.1204, 0.5771, 0.0472], ["H", "4e", 0.1153, 0.1282, 0.7407], ["H", "4e", 0.3091, 0.6704, 1.0027], ["H", "4e", 0.289, 0.0844, 0.7488], ["H", "4e", 0.5124, 0.6316, 1.0044], ["H", "4e", 0.4, 0.1879, 0.1322], ["H", "4e", 0.4875, 0.4624, 0.2409], ["S", "4e", 0.1447, 0.5996, 0.3929], ["Cl", "4e", 0.232, 0.1351, 0.3737]], "relaxed_in": "r²SCAN+rVV10", "starting_structure": "a measured one from the Crystallography Open Database"}, "values": {"sites": {"Au": {"isomer_shift_mm_per_s": null, "quadrupole_splitting_mm_per_s": -5.32, "Vzz_1e21_V_per_m2": -50.1, "asymmetry": 0.13, "Vzz_axis": "along its bonds to Cl and S"}}}, "ground_state": {"method": "r²SCAN+rVV10", "program": "dft", "energy_above_hull_meV_per_atom": 117, "magnetic_order": "none"}, "notes_on_the_results": {"notes": ["The parameters are for atoms at rest. Velocities are for the γ ray of 77.3 keV. The splitting has the sign of eQVzz, for the ground level's tabulated quadrupole moment Q of +547 mb (Stone, IAEA, INDC(NDS)-0833, 2021).", "At Au the isomer shift comes out as +2.60 mm/s.", "By Löwdin's projections in the DFT code, Au's d orbitals hold 9.67 electrons, and dxy + dx²−y² − (dxz + dyz)/2 − dz² is +0.28, with z along the axis of Vzz. These counts move charge from anions to cations, so they compare only between sites with like neighbours, and to about 0.03 electron. A positive imbalance makes Vzz more positive, but uneven p orbitals, which aren't counted, often outweigh it.", "The isomer shift is against a source in Pt, from the density at the nucleus by a straight line that is fitted to the measured shifts of 12 sites. It misses those by nearly a fifth of their range, so the shift isn't given as a value.", "The remaining notes are on the crystal's structure and ground state.", "The crystal's relaxation moved far from the starting structure.", "Its volume ends 6% smaller and its cell's b ends 8% shorter than in the measured structure from which it began. The calculation leaves out thermal and zero-point expansion."]}, "run_times": {"this_property": ["r²SCAN+rVV10 single point with electric field gradients (80 atoms, 54 k-points): 1.9 min on 4 vCPUs (Intel Xeon).", "r²SCAN+rVV10 single point (80 atoms, 54 k-points): 72 s on 16 vCPUs (Intel Xeon).", "Together these used 27 vCPU-minutes."]}}